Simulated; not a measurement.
{"material": "TiN(001) on Si₃N₄(0001) (α-silicon nitride structure)", "family": "metal films on covalent crystals", "design": {"metal": "TiN(001)", "substrate": "alpha-Si3N4(0001)"}, "interface": "TiN(001) on Si₃N₄(0001) (α-silicon nitride structure)", "metal_structure": "rock salt", "model": "A clean film on a clean face, at 0 K. It is strained to a common cell with at least six of its atoms to a layer, and never to a smaller one or a multiple of that, even where the two lattices match, so it usually meets the face at many different sites. The work of adhesion is the work to part them, or twice the metal's surface energy if that is less. The contact angle follows from it by the Young–Dupré equation.", "method": "r²SCAN+rVV10 with PAW at 450 eV, in the DFT code. The learned potential PET-MAD searched for the face's reconstruction and the film's placing, and DFT relaxed the lowest that it found, with the ceramic's lower half held and the film's outer layers rigid. There is no dipole correction. Each material's crystal and surface energy, and an insulator's band edges, were calculated once beforehand, and aren't among this design's timed runs.", "check_against_measurements": {"summary": "This method failed its check. The work of adhesion was compared with published wetting, mostly read at second hand. Nearly all is of liquid drops, whose works were divided by 0.78, the median ratio of the liquids' measured tensions to the calculated surface energies. On 27 pairs, changes were 0.65 J/m² off, where 0.45 was allowed and predicting none gives 0.61, and the values were 0.7 J/m² too high on average, perhaps because the measured faces were oxidised. Changes of metal on one crystal were 0.44 off, against 0.70, and changes of crystal 0.92, against 0.36. The angle was not scored, and the height and the barrier are unchecked. Only six of the listed crystals were compared, and no film of Sb, Bi or a compound.", "properties": {}}, "warnings": ["To fit the cell, the film is strained by over 7% in one direction, far more than a thick film would hold. The work to part is that strained film's, while the metal's surface energy, which sets the contact angle and caps the work of adhesion, is the unstrained one.", "The film is perfectly ordered, and none of its elements is let gather at a face. Its contact angle is only formal."], "caution": "Some of these results are doubtful; see the notes after them.", "work_of_adhesion_J_per_m2": 1.95, "work_to_part_J_per_m2": 1.95, "work_to_part_before_sides_relax_J_per_m2": 4.13, "work_to_part_by_PET_MAD_J_per_m2": 0.29, "given_back_as_sides_relax_J_per_m2": {"film": 0.87, "ceramic": 1.32}, "contact_angle_degrees": 85, "metal_surface_energy_J_per_m2": 1.78, "ceramic_surface_energy_mean_of_both_faces_J_per_m2": 2.71, "first_layer_above_highest_ceramic_atom_angstrom": 2.13, "first_layer_to_nearest_ceramic_atom": {"N–N": {"least_angstrom": 2.61, "mean_angstrom": 2.91, "film_atoms": 12, "film_atoms_near_the_least": 7, "near_means_within_angstrom": 0.35}, "N–Si": {"least_angstrom": 1.77, "mean_angstrom": 3.07, "film_atoms": 12, "film_atoms_near_the_least": 1, "near_means_within_angstrom": 0.35}, "Ti–N": {"least_angstrom": 1.93, "mean_angstrom": 2.67, "film_atoms": 12, "film_atoms_near_the_least": 6, "near_means_within_angstrom": 0.35}, "Ti–Si": {"least_angstrom": 2.59, "mean_angstrom": 3.06, "film_atoms": 12, "film_atoms_near_the_least": 6, "near_means_within_angstrom": 0.35}}, "in_the_top_angstrom_of_a_cell_of_the_bare_face": "4 N and 3 Si", "area_angstrom2": 103.8, "film_principal_strains": [0.0579, -0.0838], "angle_as_laid_between_film_shortest_in_plane_bond_and_face_shortest_repeat_degrees": 0.0, "k_mesh": [3, 2, 1], "electron_barrier_with_HSE06_edges_eV": 3.55, "ceramic_HSE06_gap_on_its_mesh_eV": 6.14, "barrier_range_over_the_middle_atoms_eV": 0.48, "barrier_definition": "The bulk's HSE06 conduction edge, lined up on the electrostatic potential at the slab's middle atoms, less the slab's r²SCAN+rVV10 Fermi level. The range is the span of those atoms' line-ups. That span is between single sites of a thin, relaxed slab, and isn't the mean's error. In 173 test designs the innermost atoms alone moved the mean by at most about 0.25 eV.", "bulk_HSE06_and_r2SCAN_edges_seconds_on_16_CPUs": 224, "crystals": ["Si₃N₄ is indexed in P31c, with a = 7.742 Å, c = 5.614 Å, as DFT relaxed it. It started from the Materials Project's entry mp-2245, which PET-MAD relaxed first."], "structure_relaxed_by_PET_MAD": {"cell_angstrom": [[-3.871, 6.705, 0.0], [-11.613, -6.705, 0.0], [0.0, 0.0, 30.136]], "elements": ["N", "N", "N", "N", "N", "N", "Si", "Si", "Si", "Si", "Si", "Si", "N", "N", "N", "N", "Si", "Si", "Si", "Si", "Si", "Si", "N", "N", "N", "N", "N", "N", "N", "N", "N", "N", "N", "N", "Si", "Si", "Si", "Si", "Si", "Si", "N", "N", "N", "N", "Si", "Si", "Si", "Si", "Si", "Si", "N", "N", "N", "N", "N", "N", "N", "N", "N", "N", "N", "N", "Si", "Si", "Si", "Si", "Si", "Si", "N", "N", "N", "N", "Si", "Si", "Si", "Si", "Si", "Si", "N", "N", "N", "N", "N", "N", "N", "N", "N", "N", "N", "N", "Si", "Si", "Si", "Si", "Si", "Si", "N", "N", "N", "N", "Si", "Si", "Si", "Si", "Si", "Si", "N", "N", "N", "N", "N", "N", "Ti", "Ti", "Ti", "Ti", "Ti", "Ti", "Ti", "Ti", "Ti", "Ti", "Ti", "Ti", "N", "N", "N", "N", "N", "N", "N", "N", "N", "N", "N", "N", "Ti", "Ti", "Ti", "Ti", "Ti", "Ti", "Ti", "Ti", "Ti", "Ti", "Ti", "Ti", "N", "N", "N", "N", "N", "N", "N", "N", "N", "N", "N", "N", "Ti", "Ti", "Ti", "Ti", "Ti", "Ti", "Ti", "Ti", "Ti", "Ti", "Ti", "Ti", "N", "N", "N", "N", "N", "N", "N", "N", "N", "N", "N", "N", "Ti", "Ti", "Ti", "Ti", "Ti", "Ti", "Ti", "Ti", "Ti", "Ti", "Ti", "Ti", "N", "N", "N", "N", "N", "N", "N", "N", "N", "N", "N", "N"], "positions_angstrom": [[-5.569, 2.568, 6.002], [-9.44, -4.137, 6.002], [-2.764, 0.285, 5.84], [-10.506, 0.285, 5.84], [-2.72, 3.748, 5.825], [-6.591, -2.956, 5.825], [-1.308, 0.948, 6.092], [-9.05, 0.948, 6.092], [-4.232, 3.606, 6.315], [-8.103, -3.099, 6.315], [-6.131, 0.968, 6.135], [-10.002, -5.737, 6.135], [-11.434, -6.125, 5.5], [-7.563, 0.58, 5.5], [-3.931, -2.194, 6.773], [-11.673, -2.194, 6.773], [-5.474, -2.934, 7.065], [-13.216, -2.934, 7.065], [-3.62, -0.48, 7.026], [-11.362, -0.48, 7.026], [-6.5, 3.534, 7.199], [-10.371, -3.171, 7.199], [-5.12, 4.563, 7.389], [-8.992, -2.142, 7.389], [-8.894, 2.123, 7.353], [-12.765, -4.582, 7.353], [-5.298, 0.027, 7.271], [-13.04, 0.027, 7.271], [-6.613, 2.628, 8.675], [-10.484, -4.077, 8.675], [-6.037, -2.318, 8.635], [-13.779, -2.318, 8.635], [-2.866, -0.332, 8.647], [-10.608, -0.332, 8.647], [-8.056, 1.694, 8.775], [-11.927, -5.011, 8.775], [-6.098, -0.595, 8.722], [-13.84, -0.595, 8.722], [-5.188, 5.599, 8.76], [-9.059, -1.106, 8.76], [-15.472, -0.001, 8.706], [-7.729, -0.001, 8.706], [-3.873, 2.236, 9.574], [-7.744, -4.469, 9.574], [-3.649, 0.549, 9.915], [-11.391, 0.549, 9.915], [-2.522, 3.27, 9.915], [-6.393, -3.435, 9.915], [-5.442, 2.886, 9.915], [-9.313, -3.819, 9.915], [-1.242, 2.114, 10.137], [-8.985, 2.114, 10.137], [-5.29, 0.019, 10.137], [-13.032, 0.019, 10.137], [-5.081, 4.572, 10.137], [-8.952, -2.133, 10.137], [-6.066, 2.3, 11.444], [-9.932, -4.405, 11.458], [-2.826, 0.312, 11.445], [-10.582, 0.305, 11.467], [-2.713, 4.106, 11.455], [-6.591, -2.607, 11.449], [-1.31, 1.136, 11.559], [-9.064, 1.129, 11.559], [-4.192, 5.005, 11.555], [-8.066, -1.709, 11.555], [-6.116, 0.573, 11.543], [-13.844, 0.57, 11.561], [0.003, 0.003, 11.633], [-7.75, -0.003, 11.624], [-7.745, 4.468, 12.297], [-11.606, -2.228, 12.381], [-5.426, -2.833, 12.688], [-13.176, -2.825, 12.709], [-3.617, -0.591, 12.665], [-11.344, -0.571, 12.736], [-6.447, 3.426, 12.678], [-10.31, -3.296, 12.715], [-5.129, 4.566, 12.933], [-8.972, -2.182, 12.944], [-8.998, 2.154, 12.939], [-12.851, -4.538, 12.938], [-5.251, -0.004, 12.91], [-12.994, 0.008, 12.962], [-6.821, 2.643, 14.257], [-10.647, -4.122, 14.309], [-5.939, -2.125, 14.27], [-13.705, -2.118, 14.301], [-2.766, -0.472, 14.249], [-10.446, -0.517, 14.333], [-8.275, 1.673, 14.439], [-12.174, -5.026, 14.456], [-6.014, -0.356, 14.424], [-13.765, -0.368, 14.471], [-5.081, 5.415, 14.442], [-8.887, -1.343, 14.459], [-3.887, 6.713, 14.662], [-7.731, -0.01, 14.633], [-3.913, 2.317, 14.029], [-11.56, 2.144, 14.13], [-3.356, 0.951, 14.942], [-11.004, 0.864, 15.143], [-3.035, 3.4, 15.043], [-6.83, -3.35, 15.028], [-5.329, 2.445, 15.006], [-9.134, -4.332, 15.053], [-2.005, 1.963, 15.588], [-9.584, 2.01, 15.686], [-5.085, 0.737, 15.557], [-12.781, 0.615, 15.713], [-4.681, 4.082, 15.674], [-8.433, -2.72, 15.6], [-16.618, -2.168, 18.084], [-18.482, 1.253, 18.364], [-19.566, -1.609, 18.347], [-20.658, -4.446, 18.103], [-21.542, 1.713, 18.328], [-22.502, -1.036, 18.393], [-23.481, -3.781, 18.367], [-24.409, -6.57, 18.109], [-25.416, -0.477, 18.399], [-26.373, -3.247, 18.423], [-15.673, 0.653, 18.353], [-17.583, 4.04, 18.392], [-19.532, 2.854, 18.216], [-17.621, -0.477, 18.122], [-18.585, -3.28, 18.05], [-23.454, 0.634, 18.157], [-20.555, 0.048, 18.304], [-21.529, -2.697, 18.135], [-22.519, -5.492, 18.112], [-27.311, -1.571, 18.142], [-24.444, -2.121, 18.306], [-25.398, -4.893, 18.19], [-14.711, -1.023, 18.064], [-16.63, 2.35, 18.273], [-14.771, -1.047, 20.378], [-16.694, 2.306, 20.425], [-17.598, -0.481, 20.361], [-18.585, -3.266, 20.371], [-19.559, 2.9, 20.372], [-20.55, 0.074, 20.411], [-21.531, -2.741, 20.368], [-22.454, -5.465, 20.369], [-23.469, 0.665, 20.378], [-24.378, -2.113, 20.437], [-25.372, -4.952, 20.386], [-27.345, -1.556, 20.398], [-16.669, -2.158, 20.295], [-18.602, 1.195, 20.372], [-19.563, -1.599, 20.35], [-20.536, -4.375, 20.302], [-21.508, 1.76, 20.346], [-22.47, -1.022, 20.385], [-23.462, -3.822, 20.386], [-24.414, -6.604, 20.314], [-25.4, -0.463, 20.391], [-26.35, -3.251, 20.399], [-15.686, 0.65, 20.368], [-17.626, 4.012, 20.385], [-16.669, -2.143, 22.524], [-18.604, 1.209, 22.524], [-19.572, -1.584, 22.524], [-20.54, -4.378, 22.524], [-21.508, 1.768, 22.524], [-22.475, -1.026, 22.524], [-23.443, -3.819, 22.524], [-24.411, -6.613, 22.524], [-25.379, -0.467, 22.524], [-26.346, -3.261, 22.524], [-15.701, 0.65, 22.524], [-17.636, 4.003, 22.524], [-19.572, 2.886, 22.524], [-17.636, -0.467, 22.524], [-18.604, -3.261, 22.524], [-23.443, 0.65, 22.524], [-20.54, 0.092, 22.524], [-21.508, -2.702, 22.524], [-22.475, -5.496, 22.524], [-27.314, -1.584, 22.524], [-24.411, -2.143, 22.524], [-25.379, -4.937, 22.524], [-14.733, -1.026, 22.524], [-16.669, 2.327, 22.524], [-14.733, -1.026, 24.636], [-16.669, 2.327, 24.636], [-17.636, -0.467, 24.636], [-18.604, -3.261, 24.636], [-19.572, 2.886, 24.636], [-20.54, 0.092, 24.636], [-21.508, -2.702, 24.636], [-22.475, -5.496, 24.636], [-23.443, 0.65, 24.636], [-24.411, -2.143, 24.636], [-25.379, -4.937, 24.636], [-27.314, -1.584, 24.636], [-16.669, -2.143, 24.636], [-18.604, 1.209, 24.636], [-19.572, -1.584, 24.636], [-20.54, -4.378, 24.636], [-21.508, 1.768, 24.636], [-22.475, -1.026, 24.636], [-23.443, -3.819, 24.636], [-24.411, -6.613, 24.636], [-25.379, -0.467, 24.636], [-26.346, -3.261, 24.636], [-15.701, 0.65, 24.636], [-17.636, 4.003, 24.636]]}, "structure_relaxed_by_DFT": {"cell_angstrom": [[-3.871, 6.705, 0.0], [-11.613, -6.705, 0.0], [0.0, 0.0, 30.136]], "elements": ["N", "N", "N", "N", "N", "N", "Si", "Si", "Si", "Si", "Si", "Si", "N", "N", "N", "N", "Si", "Si", "Si", "Si", "Si", "Si", "N", "N", "N", "N", "N", "N", "N", "N", "N", "N", "N", "N", "Si", "Si", "Si", "Si", "Si", "Si", "N", "N", "N", "N", "Si", "Si", "Si", "Si", "Si", "Si", "N", "N", "N", "N", "N", "N", "N", "N", "N", "N", "N", "N", "Si", "Si", "Si", "Si", "Si", "Si", "N", "N", "N", "N", "Si", "Si", "Si", "Si", "Si", "Si", "N", "N", "N", "N", "N", "N", "N", "N", "N", "N", "N", "N", "Si", "Si", "Si", "Si", "Si", "Si", "N", "N", "N", "N", "Si", "Si", "Si", "Si", "Si", "Si", "N", "N", "N", "N", "N", "N", "Ti", "Ti", "Ti", "Ti", "Ti", "Ti", "Ti", "Ti", "Ti", "Ti", "Ti", "Ti", "N", "N", "N", "N", "N", "N", "N", "N", "N", "N", "N", "N", "Ti", "Ti", "Ti", "Ti", "Ti", "Ti", "Ti", "Ti", "Ti", "Ti", "Ti", "Ti", "N", "N", "N", "N", "N", "N", "N", "N", "N", "N", "N", "N", "Ti", "Ti", "Ti", "Ti", "Ti", "Ti", "Ti", "Ti", "Ti", "Ti", "Ti", "Ti", "N", "N", "N", "N", "N", "N", "N", "N", "N", "N", "N", "N", "Ti", "Ti", "Ti", "Ti", "Ti", "Ti", "Ti", "Ti", "Ti", "Ti", "Ti", "Ti", "N", "N", "N", "N", "N", "N", "N", "N", "N", "N", "N", "N"], "positions_angstrom": [[-5.569, 2.568, 6.002], [-9.44, -4.137, 6.002], [-2.764, 0.285, 5.84], [-10.506, 0.285, 5.84], [-2.72, 3.748, 5.825], [-6.591, -2.956, 5.825], [-1.308, 0.948, 6.092], [-9.05, 0.948, 6.092], [-4.232, 3.606, 6.315], [-8.103, -3.099, 6.315], [-6.131, 0.968, 6.135], [-10.002, -5.737, 6.135], [-11.434, -6.125, 5.5], [-7.563, 0.58, 5.5], [-3.931, -2.194, 6.773], [-11.673, -2.194, 6.773], [-5.474, -2.934, 7.065], [-13.216, -2.934, 7.065], [-3.62, -0.48, 7.026], [-11.362, -0.48, 7.026], [-6.5, 3.534, 7.199], [-10.371, -3.171, 7.199], [-5.12, 4.563, 7.389], [-8.992, -2.142, 7.389], [-8.894, 2.123, 7.353], [-12.765, -4.582, 7.353], [-5.298, 0.027, 7.271], [-13.04, 0.027, 7.271], [-6.613, 2.628, 8.675], [-10.484, -4.077, 8.675], [-6.037, -2.318, 8.635], [-13.779, -2.318, 8.635], [-2.866, -0.332, 8.647], [-10.608, -0.332, 8.647], [-8.056, 1.694, 8.775], [-11.927, -5.011, 8.775], [-6.098, -0.595, 8.722], [-13.84, -0.595, 8.722], [-5.188, 5.599, 8.76], [-9.059, -1.106, 8.76], [-15.472, -0.001, 8.706], [-7.729, -0.001, 8.706], [-3.873, 2.236, 9.574], [-7.744, -4.469, 9.574], [-3.649, 0.549, 9.915], [-11.391, 0.549, 9.915], [-2.522, 3.27, 9.915], [-6.393, -3.435, 9.915], [-5.442, 2.886, 9.915], [-9.313, -3.819, 9.915], [-1.242, 2.114, 10.137], [-8.985, 2.114, 10.137], [-5.29, 0.019, 10.137], [-13.032, 0.019, 10.137], [-5.081, 4.572, 10.137], [-8.952, -2.133, 10.137], [-6.067, 2.335, 11.447], [-9.929, -4.413, 11.411], [-2.853, 0.316, 11.433], [-10.586, 0.314, 11.477], [-2.734, 4.093, 11.441], [-6.558, -2.593, 11.391], [-1.332, 1.134, 11.563], [-9.06, 1.137, 11.599], [-4.203, 5.003, 11.575], [-8.039, -1.702, 11.559], [-6.113, 0.605, 11.568], [-13.85, 0.563, 11.565], [-0.01, 0.007, 11.585], [-7.741, 0.006, 11.612], [-7.724, 4.518, 12.477], [-11.634, -2.256, 12.317], [-5.423, -2.844, 12.665], [-13.208, -2.85, 12.728], [-3.652, -0.48, 12.749], [-11.369, -0.608, 12.744], [-6.396, 3.427, 12.776], [-10.286, -3.263, 12.643], [-5.101, 4.579, 12.976], [-8.958, -2.175, 12.916], [-8.936, 2.166, 12.972], [-12.888, -4.546, 12.928], [-5.289, 0.076, 12.97], [-13.018, -0.036, 12.945], [-6.596, 2.551, 14.28], [-10.476, -4.174, 14.104], [-6.284, -2.183, 14.006], [-13.786, -2.221, 14.269], [-2.749, -0.124, 14.18], [-10.567, -0.689, 14.332], [-8.159, 1.8, 14.524], [-11.991, -4.996, 14.327], [-6.12, -0.512, 14.398], [-13.865, -0.483, 14.415], [-5.205, 5.602, 14.385], [-8.956, -1.367, 14.475], [-3.894, 6.727, 14.472], [-7.813, 0.01, 14.689], [-3.886, 2.265, 15.586], [-11.386, 1.868, 14.515], [-3.57, 0.536, 15.548], [-11.191, 0.416, 15.526], [-2.49, 3.447, 15.675], [-6.777, -3.414, 15.046], [-5.58, 2.903, 15.698], [-9.092, -4.462, 15.023], [-1.159, 2.269, 15.714], [-9.166, 2.647, 15.734], [-5.043, -0.347, 15.699], [-13.088, 0.523, 15.678], [-5.348, 4.64, 15.766], [-8.473, -2.799, 15.599], [-17.158, -1.472, 17.616], [-19.142, 1.881, 18.056], [-20.32, -0.955, 17.559], [-21.002, -3.742, 17.656], [-22.11, 2.398, 18.022], [-23.037, -0.353, 18.144], [-23.884, -3.052, 17.861], [-25.137, -6.049, 17.866], [-25.941, 0.218, 18.0], [-26.906, -2.615, 18.126], [-16.3, 1.421, 17.41], [-18.194, 4.642, 17.999], [-20.118, 3.55, 18.102], [-18.27, 0.239, 17.109], [-19.194, -2.557, 18.007], [-23.97, 1.305, 18.046], [-21.108, 0.726, 18.155], [-22.055, -2.038, 17.809], [-23.013, -4.786, 17.946], [-27.901, -0.952, 18.018], [-25.005, -1.475, 18.019], [-25.951, -4.276, 17.856], [-15.364, -0.332, 17.894], [-17.216, 2.917, 18.174], [-15.417, -0.381, 20.124], [-17.31, 2.925, 20.175], [-18.206, 0.191, 20.305], [-19.087, -2.502, 20.103], [-20.15, 3.576, 20.131], [-21.014, 0.793, 20.176], [-22.107, -2.093, 20.139], [-23.043, -4.81, 20.076], [-24.096, 1.307, 20.162], [-24.982, -1.48, 20.134], [-25.863, -4.253, 20.102], [-27.845, -0.864, 20.108], [-17.256, -1.445, 20.028], [-19.171, 1.87, 20.122], [-20.152, -0.923, 20.149], [-21.094, -3.699, 20.09], [-22.081, 2.446, 20.131], [-23.027, -0.352, 20.129], [-24.007, -3.145, 20.087], [-25.008, -5.956, 20.062], [-25.962, 0.201, 20.138], [-26.923, -2.603, 20.124], [-16.261, 1.318, 20.179], [-18.202, 4.682, 20.12], [-17.238, -1.471, 22.285], [-19.173, 1.881, 22.285], [-20.141, -0.912, 22.285], [-21.109, -3.706, 22.285], [-22.076, 2.44, 22.285], [-23.044, -0.354, 22.285], [-24.012, -3.147, 22.285], [-24.98, -5.941, 22.285], [-25.947, 0.205, 22.285], [-26.915, -2.589, 22.285], [-16.27, 1.322, 22.285], [-18.205, 4.675, 22.285], [-20.141, 3.558, 22.285], [-18.205, 0.205, 22.285], [-19.173, -2.589, 22.285], [-24.012, 1.322, 22.285], [-21.109, 0.764, 22.285], [-22.076, -2.03, 22.285], [-23.044, -4.824, 22.285], [-27.883, -0.912, 22.285], [-24.98, -1.471, 22.285], [-25.948, -4.265, 22.285], [-15.302, -0.354, 22.285], [-17.238, 2.999, 22.285], [-15.302, -0.354, 24.398], [-17.238, 2.999, 24.398], [-18.205, 0.205, 24.398], [-19.173, -2.589, 24.398], [-20.141, 3.558, 24.398], [-21.109, 0.764, 24.398], [-22.076, -2.03, 24.398], [-23.044, -4.824, 24.398], [-24.012, 1.322, 24.398], [-24.98, -1.471, 24.398], [-25.948, -4.265, 24.398], [-27.883, -0.912, 24.398], [-17.238, -1.471, 24.398], [-19.173, 1.881, 24.398], [-20.141, -0.912, 24.398], [-21.109, -3.706, 24.398], [-22.076, 2.44, 24.398], [-23.044, -0.354, 24.398], [-24.012, -3.147, 24.398], [-24.98, -5.941, 24.398], [-25.947, 0.205, 24.398], [-26.915, -2.589, 24.398], [-16.27, 1.322, 24.398], [-18.205, 4.675, 24.398]]}, "notes_on_the_results": {"warnings": ["The first layer has been pulled out of shape. For 1 of its 12 Ti and 1 of its 12 N, the nearest atom of the film's other layers is 2.77 to 3.20 Å away, against 2.11 Å as it was laid. Parting the film just behind that layer wasn't calculated.", "Relaxed from where they part, the two sides would give 2.22 J/m². The work to part is less, since a side lies lower when it's relaxed as it was first made."]}, "run_times": ["search of a film's placings with PET-MAD (208 atoms): 232 s on 16 vCPUs (AMD EPYC).", "r²SCAN+rVV10 relaxation of a slab, 6 runs (96 to 208 atoms): 42 to 2,244 s each on 16 vCPUs (AMD EPYC).", "r²SCAN+rVV10 levels of a slab (208 atoms): 101 s on 16 vCPUs (AMD EPYC)."]}